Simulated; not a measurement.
{"title": "H• breaking the Ge–Ge back bond of (*Ge)₂GeCl₂, on Si₀.₅Ge₀.₅(100)-(2×1), with one Cl on each dimer atom (after 1 Cl₂), at site 3", "sort": "a radical's attack on a back bond", "process": "chemical etching, by neutral molecules or atoms in a vacuum, with no ions, light or solvent", "equation": "(*Ge)₂GeCl₂ + H(g) → (*Ge)GeHCl₂ + *Ge•", "notation": "A star marks an atom that is bound to the rest of the solid, a dot a dangling bond, and (g) one molecule or atom in the gas.", "surface": "Si₀.₅Ge₀.₅(100)-(2×1), with one Cl on each dimer atom. The surface had already been through (*Ge)₂(*SiCl)GeCl + Cl₂(g) → (*Ge)₂GeCl₂ + *SiCl₂. Each earlier step gave the lowest such product that a search found, whatever its barrier.", "molecules": ["H, hydrogen atom"], "series": [{"series": "A radical breaks one of a surface atom's bonds (the surface: Si₀.₅Ge₀.₅(100)-(2×1), with one Cl on each dimer atom; the site: 3; the bond: to *Ge (a back bond); the atom's end groups: Cl₂; the atom's bonds to the solid: 2; the atom that the radical attacks: the reacting one; the earlier steps: 1 × Cl₂)", "what_changes": "the etchant", "here": "H"}, {"series": "A radical breaks one of a surface atom's bonds (the etchant: H; the atom's end groups: Cl₂; the atom's bonds to the solid: 2; the atom that the radical attacks: the reacting one; the earlier steps: 1 × Cl₂; the kind of bond: one to the solid)", "what_changes": "the surface and its site, and where an atom has unlike bonds the one that breaks", "here": "Si₀.₅Ge₀.₅(100)-(2×1), with one Cl on each dimer atom; site 3; (*Ge)₂GeCl₂; bond to *Ge (a back bond)"}, {"series": "A radical breaks one of a surface atom's bonds (the etchant: H; the surface: Si₀.₅Ge₀.₅(100)-(2×1), with one Cl on each dimer atom; the site: 3; the atom's end groups at first: Cl; the atom that the radical attacks: the reacting one; the kind of bond: one to the solid; the earlier steps' gas: Cl₂)", "what_changes": "the number of earlier steps on that atom, and where an atom has unlike bonds the one that breaks", "here": "1, (*Ge)₂GeCl₂, bond to *Ge (a back bond)"}, {"series": "A radical breaks one of a surface atom's bonds (the etchant: H; the surface: Si₀.₅Ge₀.₅(100)-(2×1), with one X on each dimer atom; the site: atom 52, (*Ge)₂GeX₂; the bond: to *Ge (a back bond); the atom's end groups: X₂; the atom's bonds to the solid: 2; the atom that the radical attacks: the reacting one; the earlier steps: 1 × X₂)", "what_changes": "the halogen X", "here": "Cl"}], "method": {"slab": "The slab was cut from the bulk crystal, with 7 atomic layers and an H-capped back. The lowest 2 layers and their H are held. For this record DFT relaxed all but the 32 held atoms of the slab's 82 (Ge₂₈Si₂₈H₁₆Cl₁₀), in a periodic cell of 11.07 by 11.07 Å at 90° (1.22 nm²) that is 27.5 Å high.", "dft": "Plane-wave PAW DFT, with a cutoff of 510 eV (around which the plane waves fade out), a 2×2 mesh of k-points shifted from Γ by 0.5 and 0.5 of a step, Gaussian smearing of 0.01 eV and a dipole correction. Each gas is one molecule in a box, at the same cutoff. Structures were converged on r²SCAN+rVV10's own forces, to 0.03 eV/Å unless a doubt says otherwise, by our optimiser, in which a learned potential only chooses the next point. Each energy is then a single point with a search for lower electronic states, magnetic ones included. The values in HSE06-D3(BJ), rev-vdW-DF2 and RPBE are such single points on r²SCAN+rVV10's structures, and not those methods' own minima or saddles. RPBE has no dispersion term, so can put a state that dispersion binds, as it does a large adsorbed molecule, far too high.", "search": "Paths were searched with the potential PET-MAD (PET-MAD-S 1.6, learned from r²SCAN without spin), with D3(BJ) added. From 2 choices of reacting atoms it relaxed 80 poses with the bonds half made, tried to climb from 5 of them to saddles, and drove the bonds from 26 other starts, and found 0 paths. The lowest paths, if any, were then tried in DFT. A lower path, or another reaction altogether, may exist. Any barrier between the gas and the path's start wasn't searched for in DFT. Beside those counts, a second search from 23 new starts, with another learned potential, offered DFT no further path. Paths that begin after some other reaction were refused. The lowest product was also sought by a second search, from new starts. Products with no other broken bond were also sought from every side of the bond. The searches for paths gave DFT none of this step. In a further try DFT led the etchant to the bond along 5 open lines, which PET-MAD had helped to choose. On a line, one of the etchant's atoms was held near points 0.2 Å apart while the rest relaxed roughly, and was then let go. Saddles were sought freely from the humps of any line that ended as asked. Of 5 starts, 5 gave the step's new bonds with no other change, and none took the etchant to another atom or bond. The path that is given came from that try.", "clusters": "A value “on a cluster” is the slab's in HSE06-D3(BJ), plus the named method's less HSE06-D3(BJ)'s on H13Cl2Ge3Si3, which is cut from each structure around the reacting atoms, with H on its 12 cut bonds. A gas is its own cluster. Those runs are the DFT code's, all-electron and scalar-relativistic, with the functionals in x2c-TZVPPall with added diffuse functions, and with no counterpoise correction. CCSD(T) is on restricted Hartree–Fock orbitals, with a frozen core and frozen natural orbitals, in x2c-TZVPPall, and MP2 adds the step to x2c-QZVPPall with diffuse functions, without extrapolating. Whatever the cluster leaves out, such as most of a molecule's binding by dispersion, stays the hybrid's. As a test of the cut, the change from r²SCAN+rVV10 to HSE06-D3(BJ) in the reaction energy differs by 0.02 eV between cluster and slab, or 1% of that value.", "zero_point_terms": "They are harmonic, from the vibrations of 9 atoms at and around the reacting bonds, with all the others held.", "warnings": "The optimiser's points go through the program's interface for dynamics, which can warn of a trajectory's energy whenever the search jumps to an unrelated structure. A real change of electronic state at a given structure shows against its single point, and is then listed as a doubt."}, "known_errors": ["For five abstractions of H from silanes and germane by H or Br atoms in the gas, whose measured activation energies are 0.03 to 0.22 eV, r²SCAN+rVV10 and HSE06-D3(BJ) gave no barrier, and CCSD(T) on r²SCAN+rVV10's paths was 67% too low, so all missed our mark. The highest step of one atom's removal didn't predict the measured activation energies of eight whole etches of Si and SiO₂, and missed our mark. Three of those, all by halogens or their atoms, had a stage for which no path to a stable product was found, and the other five were off by 0.8 eV on average (about 80%).", "In a random 44 steps with a whole barrier, a harder search from another seed moved that by a mean 0.04 eV (3%), and lowered no highest saddle by over 0.05 eV, but in two it found only a barrier 0.3 or 0.5 eV (5 or 48%) higher. Of eight with a partial or stray path, it lowered one by 1.05 eV (75% of those barriers' mean). Of 11 with no barrier, it gave a saddle in one. ", "Energies are electronic ones, extrapolated to no smearing, with no zero-point, thermal or entropy terms and no spin–orbit coupling. They hold for this slab and coverage, and the slab's size wasn't varied for this case.", "A surface that earlier steps prepared may not be in its lowest form. "], "doubts": ["Semilocal DFT spreads an unpaired electron too widely, which usually lowers a radical's barriers, and can remove them.", "The alloy is one random arrangement, with each layer half Ge and every dimer Si–Ge, whereas Ge gathers at a real face.", "Some of these results are doubtful; see the notes after them."], "reacting_bonds": {"mechanism_searched": "The radical binds to the reacting Ge atom, and the bond parts. An attack on the bond's other atom is another step.", "site_and_mechanism": "directly", "bonds_to_form": ["Ge52–H83"], "bonds_to_break": ["Ge52–Ge45"]}, "outcome": "No barrier was found along this path. DFT followed it to the reacted state. It starts 0.08 eV below the reactants apart, with the gas's nearest atom 3.0 Å from one of the surface's. The etchant was led in along one line, and was let go 1.9 Å from the atom at which it was aimed. From any point to a later one the energy rose by no more than 0.01 eV. A free etchant may well be drawn to another atom first.", "values": [{"quantity": "barrier from the path's start to its end", "definition": "No saddle was found, in r²SCAN+rVV10. The other methods didn't test that.", "eV": {"r²SCAN+rVV10": 0.0}}, {"quantity": "reaction energy", "definition": "The energy of the path's end less that of the reactants apart. It's negative where the step releases energy. The product is the minimum in which this path ends, and may not be the lowest.", "eV": {"r²SCAN+rVV10": -2.24, "CCSD(T) on a cluster": -2.18, "HSE06-D3(BJ)": -2.14, "rev-vdW-DF2": -2.21, "RPBE": -2.14, "ωB97M-V on a cluster": -2.26}, "agreement": "The slab's 3 methods with dispersion agree on the sign, and span 0.10 eV, or 4% of r²SCAN+rVV10's value. RPBE, without dispersion, has the same sign as r²SCAN+rVV10.", "zero_point_term_to_add_eV": {"r²SCAN+rVV10": 0.21}}], "notes": ["A separate search over sites and conformers found no product of this equation alone that lies more than 0.05 eV below this path's."], "states": {"about": "All of these are r²SCAN+rVV10's, unless a key names another method. An atom's number is its place in the cell, and a bonded neighbour is any atom within about 1.3 times the sum of the covalent radii, which at a saddle can be a mere contact. Energies count from the surface before the step, with any arriving gas far away. Stiff vibrations are the harmonic ones above 1300 cm⁻¹, of the atoms around the reacting bonds alone. Bader's charges are left out where their basins were doubtful, and on a slab with covalent bonds between like atoms, where their signs can mislead. Löwdin's are on another scale, and are too positive by the electrons that their orbitals miss, as their mean shows. Atoms' moments are Hirshfeld's. A slab's gap and edges are those of the whole thin slab at its k-points, surface states and underside included, so they aren't the material's own. Those points omit Γ, so they can overstate even the slab's gap, and serve only to compare states. The dipole is the whole cell's, and is positive where its positive end is on top.", "in_order": [{"state": "the surface before the step", "is": "a minimum", "lengths_Å": {"Ge52–Ge45": 2.53}, "bonded_neighbours_Å": {"Ge45": "Si37 2.40, Si53 2.41, Si40 2.49, Ge52 2.53", "Ge52": "Cl76 2.14, Cl81 2.25, Ge44 2.43, Ge45 2.53"}, "loewdin_charges_e": {"Ge45": -0.08, "Ge52": 0.54, "mean of all atoms": 0.04}, "gap_eV": {"r²SCAN+rVV10": 1.49, "HSE06-D3(BJ)": 1.92}, "band_edges_from_the_vacuum_eV": {"r²SCAN+rVV10": {"highest_filled": -6.3, "lowest_empty": -4.8}, "HSE06-D3(BJ)": {"highest_filled": -6.58, "lowest_empty": -4.67}}, "dipole_e_Å": -0.9}, {"state": "the arriving gas", "is": "an atom of H", "bonded_neighbours_Å": {"H83": "none"}, "loewdin_charges_e": {"H83": 0.0, "mean of all atoms": 0.0}, "moments_muB": {"molecule": 1.0, "H83": 1.0}}, {"state": "the path's start", "is": "no minimum, but the outer end of the line along which the etchant was led", "energy_eV": -0.08, "lengths_Å": {"Ge52–H83": 3.95, "Ge52–Ge45": 2.53}}, {"state": "the path's end", "is": "a minimum", "energy_eV": -2.24, "lengths_Å": {"Ge52–H83": 1.53, "Ge52–Ge45": 4.03}, "stiff_vibrations_per_cm": [2102], "bonded_neighbours_Å": {"Ge45": "Si53 2.39, Si37 2.39, Si40 2.41", "Ge52": "H83 1.53, Cl81 2.14, Cl76 2.18, Ge44 2.48", "H83": "Ge52 1.53"}, "loewdin_charges_e": {"Ge45": -0.06, "Ge52": 0.63, "H83": -0.03, "mean of all atoms": 0.04}, "moments_muB": {"cell": -1.0, "Ge45": -0.46}, "gap_eV": {"r²SCAN+rVV10": 0.78, "HSE06-D3(BJ)": 1.12}, "dipole_e_Å": -0.88}]}, "structures": {"about": "Positions in Å of the reacting groups and the atoms that hold them, with the vacuum along +z. The minima and saddles are r²SCAN+rVV10's. The slab is periodic in its plane, so two bonded atoms may be printed a cell apart.", "the path's start": "Si37 8.22 5.57 12.39; Si40 11.05 2.81 12.62; Ge44 6.87 1.15 13.89; Ge45 9.51 4.26 13.94; Ge52 8.08 2.70 15.32; Si53 10.46 6.09 15.18; Cl76 9.56 2.39 16.83; Cl81 6.29 2.73 16.69; H83 7.94 0.59 18.66", "the path's end": "Si37 8.26 5.55 12.35; Si40 11.11 2.78 12.54; Ge44 6.85 1.33 14.06; Ge45 9.64 4.23 13.78; Ge52 8.13 1.37 16.18; Si53 10.49 6.01 15.12; Cl76 9.98 2.52 16.17; Cl81 7.32 1.90 18.09; H83 8.56 -0.10 16.31"}, "notes_on_the_results": {"doubts": ["The layer is crowded, with a Cl of the reacting atom 2.98 Å from another atom's, and the energies include that strain or its relief."]}, "run_times": ["search for the lowest product with the learned potential PET-MAD and D3(BJ), 3 runs (82 to 83 atoms): 181 to 207 s each on 16 vCPUs (AMD EPYC, Intel Xeon).", "r²SCAN+rVV10 relaxation, with the learned potential PET-MAD choosing the steps, 12 runs (80 to 83 atoms): 36 to 1,071 s each on 16 vCPUs (AMD EPYC, AMD EPYC 9755, Intel Xeon, Intel Xeon Platinum 8375C).", "r²SCAN+rVV10 single point, with a search for lower electronic states, 14 runs (80 to 83 atoms): 76 to 638 s each on 16 vCPUs (AMD EPYC, Intel Xeon, Intel Xeon 6975P-C).", "r²SCAN+rVV10 relaxation of a molecule in the DFT code, with the learned potential PET-MAD choosing the steps, 2 runs (1 to 2 atoms): 10 to 36 s each on 8 vCPUs (AMD EPYC).", "r²SCAN+rVV10 single point of a molecule in the DFT code, with a search for lower electronic states, 2 runs (1 to 2 atoms): 13 to 39 s each on 8 vCPUs (AMD EPYC).", "relaxations with the learned potential PET-MAD and D3(BJ) (82 atoms): 177 s on 8 vCPUs (AMD EPYC).", "search for the step's paths with the learned potential PET-MAD and D3(BJ), 2 runs (83 atoms): 1,658 to 1,986 s each on 16 vCPUs (AMD EPYC, Intel Xeon).", "starts for a second search with the learned potential PET-MAD and D3(BJ), 2 runs (83 atoms): 168 to 206 s each on 8 vCPUs (AMD EPYC).", "searches for saddles and their ends with a learned potential, and not DFT, 2 runs (83 atoms): 38 to 118 s each on one shared H100.", "rev-vdW-DF2 single point of a molecule in the DFT code, with a search for lower electronic states (1 atoms): 11 s on 8 vCPUs (AMD EPYC).", "RPBE single point of a molecule in the DFT code, with a search for lower electronic states (1 atoms): 8 s on 8 vCPUs (AMD EPYC).", "HSE06-D3(BJ) single point of a molecule in the DFT code, with a search for lower electronic states (1 atoms): 8 s on 8 vCPUs (AMD EPYC).", "rev-vdW-DF2 single point, with a search for lower electronic states, 5 runs (82 to 83 atoms): 75 to 290 s each on 16 vCPUs (AMD EPYC, Intel Xeon).", "RPBE single point, with a search for lower electronic states, 5 runs (82 to 83 atoms): 53 to 180 s each on 16 vCPUs (AMD EPYC, Intel Xeon).", "HSE06-D3(BJ) single point, with a search for lower electronic states, 4 runs (82 to 83 atoms): 328 to 1,274 s each on 16 vCPUs (AMD EPYC, Intel Xeon).", "r²SCAN+rVV10 force constants by finite differences in the DFT code, 6 runs (82 to 83 atoms): 304 to 3,823 s each on 16 vCPUs (AMD EPYC, Intel Xeon).", "r²SCAN+rVV10 force constants by finite differences in the DFT code (1 atoms): 29 s on 8 vCPUs (AMD EPYC).", "search for open lines to the bond with the learned potential PET-MAD and D3(BJ) (83 atoms): 359 s on 16 vCPUs (AMD EPYC).", "r²SCAN+rVV10 search for a direct attack in the DFT code, with the learned potential PET-MAD choosing the steps, 5 runs (83 atoms): 694 to 8,470 s each on 16 vCPUs (AMD EPYC, Intel Xeon).", "first guesses at the step's saddles with the learned potential PET-MAD and D3(BJ) (83 atoms): 266 s on 16 vCPUs (AMD EPYC).", "relaxations with a learned potential, and not DFT (83 atoms): 9 s on one shared H100.", "checks of the proposed structures with the learned potential PET-MAD and D3(BJ) (83 atoms): 19 s on 8 vCPUs (Intel Xeon).", "search for an intact product with the learned potential PET-MAD and D3(BJ) (83 atoms): 437 s on 16 vCPUs (AMD EPYC).", "HSE06-D3(BJ) single point, with a search for lower electronic states (83 atoms): 21 s on one H100.", "single points of a molecule or a capped cluster in HSE06-D3(BJ), ωB97M-V, r²SCAN+rVV10, in a triple-zeta basis, in the DFT code, 3 runs (1 to 21 atoms): 4 to 51 s each on 8 vCPUs (AMD EPYC, AMD EPYC 9755, Intel Xeon).", "CCSD(T) of a molecule or a capped cluster in a triple-zeta basis, with MP2 in a quadruple-zeta one, in the DFT code, 2 runs (20 to 21 atoms): 208 to 395 s each on 32 vCPUs (AMD EPYC 9755, Intel Xeon).", "CCSD(T) of a molecule or a capped cluster in a triple-zeta basis, with MP2 in a quadruple-zeta one, in the DFT code (1 atoms): 3 s on 8 vCPUs (AMD EPYC)."]}